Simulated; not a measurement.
{"formula": "CoV3O8", "space_group": "P1", "property": "relaxed structure and formation energy", "method": {"name": "r²SCAN+U (U = 2.3 eV on Co and 1 eV on V)", "program": "dft", "known_error": "On oxides and halides with a U in our tests, it missed measured formation enthalpies by 0.03 eV per atom and volumes by 1% on average. Its competing phases and elements may have used any of our builds. Put on one zero, their energies agreed within 0.13 meV per atom in nine of ten, but about one magnetic run in fifty ended in another state."}, "notes": ["DFT took every step of the relaxation. No distortion of lower symmetry was looked for, except any that an order of spins or orbitals brings, so the crystal may be unstable against one.", "The hull is built from a list of measured and predicted phases of these elements, in the same method. Most of those were relaxed by a learned potential and then loosely by DFT, which in a few left the potential's cell as it was.", "The energies of the metals with a U, and of O₂, F₂ and Cl₂, each have a shift that is fitted to measured formation enthalpies.", "A label such as V1 counts that element's sites, in the structure's order.", "The formation energy is relative to Co's fitted energy, V's fitted energy and O₂'s fitted energy.", "Its gap is called direct or indirect in the zone of the magnetic cell, which is twice as large as the crystal's primitive cell and folds its bands.", "In our tests on oxides, the gap in r²SCAN with a U missed measured ones by 0.5 eV on average, and was about as often too wide as too narrow.", "r²SCAN+U can choose the wrong magnetic order, or give one to a crystal that really has none."], "caution": "Some of these results are doubtful; see the notes after them.", "structure": {"cell": {"a": 5.721, "b": 5.799, "c": 7.907, "alpha": 89.77, "beta": 89.67, "gamma": 89.74}, "sites": [["Co", "1a", 0, 0, 0], ["V", "1a", 0.0654, 0.5022, 0.7488], ["V", "1a", 0.4976, -0.0134, 0.2528], ["V", "1a", 0.5682, 0.4857, 0.5003], ["O", "1a", 0.0223, 0.2957, 0.8906], ["O", "1a", 0.0504, 0.7608, 0.8366], ["O", "1a", 0.2278, 0.9835, 0.1771], ["O", "1a", 0.3449, 0.4632, 0.6534], ["O", "1a", 0.5346, 0.7514, 0.3948], ["O", "1a", 0.5432, 0.2445, 0.3671], ["O", "1a", 0.693, 0.9699, 0.0982], ["O", "1a", 0.8511, 0.4822, 0.5884]], "relaxed_in": "r²SCAN+U (U = 2.3 eV on Co and 1 eV on V)", "before_relaxation": {"source": "a calculated one from the Alexandria database", "space_group": "P1", "cell": {"a": 5.82, "b": 5.903, "c": 7.994, "alpha": 89.7, "beta": 89.86, "gamma": 89.72}, "sites": [["Co", "1a", 0, 0, 0], ["V", "1a", 0.066, 0.5021, 0.7479], ["V", "1a", 0.4987, 0.0039, 0.2537], ["V", "1a", 0.5689, 0.5041, 0.4998], ["O", "1a", 0.0213, 0.2841, 0.8815], ["O", "1a", 0.0438, 0.7542, 0.8462], ["O", "1a", 0.2311, 0.9923, 0.172], ["O", "1a", 0.3483, 0.4745, 0.6567], ["O", "1a", 0.5335, 0.7794, 0.4051], ["O", "1a", 0.5366, 0.2696, 0.3588], ["O", "1a", 0.7003, 0.9786, 0.1026], ["O", "1a", 0.8573, 0.4923, 0.5823]]}}, "values": {"formation_energy_eV_per_atom": -2.138, "energy_above_hull_meV_per_atom": 78, "band_gap_eV": 0.85, "gap_is_direct": false, "least_direct_gap_eV": 0.88, "density_g_per_cm3": 2.15, "volume_Å3_per_atom": 21.86, "magnetic_order": "antiferromagnetic", "kind_of_order_is_decided_in_this_method": true, "net_moment_μB_per_formula_unit": 0.0, "dimensions_of_bonding": 3, "is_polar": true, "nearest_neighbours_Å": {"V–O": 1.66, "Co–O": 1.92}, "neighbours": {"Co": "4 O at 1.92 Å [CoO₄ tetrahedron]", "V1 and V2": "4 O at 1.66 to 1.78 Å [VO₄ tetrahedron]", "V3": "4 O (3 at 1.76 and 1 at 1.77 Å) [VO₄ tetrahedron, angles 107 to 114°]", "O1, O2, O3 and O7": "1 V at 1.66 Å and 1 Co at 1.92 Å (V–O–Co 154 to 163°)", "O4, O5, O6 and O8": "2 V at 1.76 to 1.78 Å (157 to 173° apart)"}, "shortest_distances_of_other_pairs_Å": {"V–V": 3.47, "Co–V": 3.49}, "lowest_mixture_of_other_formulas": [{"formula": "CoV2O6", "space_group": "C2/m", "share_of_atoms": 0.75, "formation_energy_eV_per_atom": -2.125, "structure_is_from": "the Materials Project"}, {"formula": "VO2", "space_group": "P2_1/c", "share_of_atoms": 0.25, "formation_energy_eV_per_atom": -2.465, "structure_is_from": "our own calculations"}], "energy_above_that_mixture_meV_per_atom": 72}, "notes_on_the_results": {"notes": ["Through its 4 O, Co shares corners with 4 V. Through their 4 O, V1 and V2 each share corners with 2 Co and 2 V (V–O–V 157 to 173°). Through its 4 O, V3 shares corners with 4 V (V–O–V 157 to 173°).", "The crystal lies 78 meV per atom above another structure of this formula, one from the Materials Project in space group Iba2. That structure has a formation energy of −2.216 eV per atom and 12.3 Å³ per atom, and is listed with 48 atoms in its primitive cell. On its own mesh of k-points, that structure's gap is 1.7 eV in r²SCAN+U (a full calculation may find another magnetic order, and a gap that differs by about 1 eV).", "The CoV₂O₆ in the mixture lies 2 meV per atom below a measured form, which is in space group P-1 (COD 2002873).", "Occupations of the d shells' natural orbitals, out of 1 for each spin, with U = 2.3 eV on Co and 1 eV on V: Co, majority 0.99 × 3, 0.98 × 2 and minority 0.98, 0.97, 0.10 × 2, 0.09; V1, majority 0.36, 0.33, 0.32, 0.31, 0.30 and minority 0.35 × 2, 0.33, 0.31, 0.28; V2, majority 0.36, 0.33, 0.32, 0.31, 0.30 and minority 0.35 × 2, 0.32, 0.30 × 2; V3, majority 0.88, 0.30, 0.29, 0.27, 0.26 and minority 0.27, 0.26, 0.25, 0.23, 0.17.", "The electrons with a U may settle in several states, and this is the lowest that a search found in this cell."]}, "run_times": {"relaxation_and_ground_state": ["The learned potential PET-OMat, first guess at the structure, which DFT may not use (12 atoms): 12 s on 4 vCPUs (AMD EPYC).", "r²SCAN+U single point, 8 runs (12 atoms): from 27 s to 48 s (both of those: 36 k-points, spin-polarised) on 4 vCPUs (AMD EPYC), summing to 4.8 min.", "r²SCAN+U single point, 43 runs (spin-polarised): from 10 s (12 atoms, 72 k-points, light settings) to 61 s (24 atoms, 90 k-points) on 16 vCPUs (AMD EPYC), summing to 18 min.", "r²SCAN+U search for the lowest filling of the orbitals, 4 runs (spin-polarised, light settings): from 30 s (24 atoms, 6 k-points) to 47 s (12 atoms, 8 k-points) on 4 vCPUs (AMD EPYC), summing to 2.8 min.", "r²SCAN+U relaxation, 7 runs (spin-polarised): from 23 s (12 atoms, 36 k-points, 5 steps) to 2.1 min (12 atoms, 64 k-points, 17 steps) on 16 vCPUs (AMD EPYC), summing to 7.7 min.", "r²SCAN+U single point with band energies, 2 runs (24 atoms, 90 k-points, spin-polarised): 52 s (bands at 14 k-points) and 1.9 min (bands at 155 k-points) on 16 vCPUs (AMD EPYC).", "Together these used 8.1 vCPU-hours."]}}